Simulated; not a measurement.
{"formula": "C10H8F3NO3S", "space_group": "P2_1", "property": "electric field gradients and quadrupole couplings", "method": {"name": "r²SCAN+rVV10", "program": "dft", "known_error": "In our tests on 74 crystals, 83 quadrupole couplings of various elements lay typically 10% from the measured ones, and within 25% four times in five, though small ones can be far off."}, "notes": ["The gradients are for atoms at rest. Vzz is the tensor's principal value of largest size. A coupling is the size of eQVzz/h, for the isotope's tabulated quadrupole moment Q (Stone, IAEA, INDC(NDS)-0833, 2021). A site's number counts its element's sites in the structure's order.", "Our tests had no ²H, and no ¹⁴N in a molecule. Where water or a CH₃, NH₃ or NH₄ group turns, a measured coupling is an average, and can be far smaller.", "The remaining notes are on the crystal's structure and ground state.", "In a crystal of molecules, the gap in r²SCAN+rVV10 was typically 35 to 45% narrower than by G₀W₀ in our tests."], "caution": "Some of these results are doubtful; see the notes after them.", "structure": {"cell": {"a": 7.708, "b": 7.844, "c": 8.692, "beta": 98.23}, "sites": [["C", "2a", 0.0015, 0, 0.1502], ["C", "2a", 0.0839, 0.4086, 0.6126], ["C", "2a", 0.1366, 0.6181, 0.7937], ["C", "2a", 0.1498, 0.0945, 0.093], ["C", "2a", 0.1817, 0.0694, 0.9407], ["C", "2a", 0.2518, 0.2115, 0.187], ["C", "2a", 0.3109, 0.1622, 0.8814], ["C", "2a", 0.3622, 0.7923, 0.4209], ["C", "2a", 0.382, 0.303, 0.1281], ["C", "2a", 0.4114, 0.2801, 0.9753], ["H", "2a", 0.0601, 0.4147, 0.9411], ["H", "2a", 0.0771, 0.7369, 0.7475], ["H", "2a", 0.1033, 0.9772, 0.8683], ["H", "2a", 0.2297, 0.2315, 0.3061], ["H", "2a", 0.248, 0.6409, 0.8828], ["H", "2a", 0.3325, 0.143, 0.7619], ["H", "2a", 0.4597, 0.3949, 0.2012], ["H", "2a", 0.5124, 0.3528, 0.9303], ["O", "2a", 0.0959, 0.3189, 0.5015], ["O", "2a", 0.1982, 0.5304, 0.6652], ["O", "2a", 0.2115, 0.6872, 0.1453], ["N", "2a", 0.0491, 0.9014, 0.2956], ["S", "2a", 0.1569, 0.7091, 0.2992], ["F", "2a", 0.3242, 0.8634, 0.5513], ["F", "2a", 0.4414, 0.9051, 0.3415], ["F", "2a", 0.4698, 0.6606, 0.4566]], "relaxed_in": "r²SCAN+rVV10", "starting_structure": "a measured one from the Crystallography Open Database"}, "values": {"sites": {"C1": {"Vzz_1e21_V_per_m2": 3.59, "asymmetry": 0.31}, "C2": {"Vzz_1e21_V_per_m2": -2.49, "asymmetry": 0.81}, "C3": {"Vzz_1e21_V_per_m2": 4.89, "asymmetry": 0.41}, "C4": {"Vzz_1e21_V_per_m2": 2.28, "asymmetry": 0.74}, "C5": {"Vzz_1e21_V_per_m2": 2.79, "asymmetry": 0.24}, "C6": {"Vzz_1e21_V_per_m2": 3.18, "asymmetry": 0.1}, "C7": {"Vzz_1e21_V_per_m2": 2.92, "asymmetry": 0.14}, "C8": {"Vzz_1e21_V_per_m2": -3.55, "asymmetry": 0.04}, "C9": {"Vzz_1e21_V_per_m2": 3.15, "asymmetry": 0.09}, "C10": {"Vzz_1e21_V_per_m2": 3.27, "asymmetry": 0.05}, "H1": {"Vzz_1e21_V_per_m2": 2.59, "asymmetry": 0.05, "isotope": "2H", "quadrupole_coupling_size_MHz": 0.179, "highest_NQR_line_MHz": 0.137}, "H2": {"Vzz_1e21_V_per_m2": 2.67, "asymmetry": 0.06, "isotope": "2H", "quadrupole_coupling_size_MHz": 0.184, "highest_NQR_line_MHz": 0.141}, "H3": {"Vzz_1e21_V_per_m2": 2.89, "asymmetry": 0.06, "isotope": "2H", "quadrupole_coupling_size_MHz": 0.2, "highest_NQR_line_MHz": 0.153}, "H4": {"Vzz_1e21_V_per_m2": 2.74, "asymmetry": 0.07, "isotope": "2H", "quadrupole_coupling_size_MHz": 0.189, "highest_NQR_line_MHz": 0.145}, "H5": {"Vzz_1e21_V_per_m2": 2.71, "asymmetry": 0.06, "isotope": "2H", "quadrupole_coupling_size_MHz": 0.187, "highest_NQR_line_MHz": 0.143}, "H6": {"Vzz_1e21_V_per_m2": 2.86, "asymmetry": 0.05, "isotope": "2H", "quadrupole_coupling_size_MHz": 0.198, "highest_NQR_line_MHz": 0.151}, "H7": {"Vzz_1e21_V_per_m2": 2.91, "asymmetry": 0.06, "isotope": "2H", "quadrupole_coupling_size_MHz": 0.201, "highest_NQR_line_MHz": 0.154}, "H8": {"Vzz_1e21_V_per_m2": 2.86, "asymmetry": 0.06, "isotope": "2H", "quadrupole_coupling_size_MHz": 0.198, "highest_NQR_line_MHz": 0.151}, "O1": {"Vzz_1e21_V_per_m2": -12.8, "asymmetry": 0.42, "isotope": "17O", "quadrupole_coupling_size_MHz": 7.91, "highest_NQR_line_MHz": 2.3}, "O2": {"Vzz_1e21_V_per_m2": 15.4, "asymmetry": 0.68, "isotope": "17O", "quadrupole_coupling_size_MHz": 9.51, "highest_NQR_line_MHz": 2.65}, "O3": {"Vzz_1e21_V_per_m2": 14.5, "asymmetry": 0.48, "isotope": "17O", "quadrupole_coupling_size_MHz": 8.98, "highest_NQR_line_MHz": 2.59}, "N": {"Vzz_1e21_V_per_m2": -9.81, "asymmetry": 0.22, "Vzz_axis": "at 77° to its shortest bond (to C)", "isotope": "14N", "quadrupole_coupling_size_MHz": 4.85, "highest_NQR_line_MHz": 3.91}, "S": {"Vzz_1e21_V_per_m2": -20.3, "asymmetry": 0.36, "isotope": "33S", "quadrupole_coupling_size_MHz": 34.1, "highest_NQR_line_MHz": 17.4}, "F1": {"Vzz_1e21_V_per_m2": 27.3, "asymmetry": 0.04}, "F2": {"Vzz_1e21_V_per_m2": 27.1, "asymmetry": 0.04}, "F3": {"Vzz_1e21_V_per_m2": 27.1, "asymmetry": 0.05}}}, "ground_state": {"method": "r²SCAN+rVV10", "program": "dft", "energy_above_hull_meV_per_atom": 323, "magnetic_order": "none"}, "notes_on_the_results": {"notes": ["By Löwdin's projections, N's p orbital along the axis of Vzz holds 1.65 electrons, and the two across it 1.19 each on average. These counts move charge from anions to cations, so they compare only between sites with like neighbours, and to about 0.03 electron. In our tests such counts followed large changes of a gradient, but not always those of about 10%.", "Where the asymmetry is near 1, Vzz's sign and axis say little.", "The remaining notes are on the crystal's structure and ground state.", "Its volume ends 7% smaller than in the measured structure from which it began. The calculation leaves out thermal and zero-point expansion."]}, "run_times": {"this_property": ["r²SCAN+rVV10 single point with electric field gradients (52 atoms, 80 k-points): 28 s on 16 vCPUs (AMD EPYC).", "r²SCAN+rVV10 single point (52 atoms, 80 k-points): 42 s on 16 vCPUs (AMD EPYC).", "Together these used 19 vCPU-minutes."]}}